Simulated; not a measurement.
{"formula": "Zr3CoGe2", "space_group": "Pnma", "property": "Bader charges", "method": {"name": "r²SCAN, with Bader's analysis of the density", "program": "our DFT code", "known_error": "In our tests on over 100 crystals, our DFT code's and VASP's mean charges of an element differed by 0.01 e in the median, and by about 0.3 e at most, in perchlorates, where our DFT code's match a calculation with all the electrons."}, "notes": ["Sites are numbered by element in the order of the structure's list, and are given only where an element's atoms differ by 0.05 e or more.", "A Bader charge is not an oxidation state: in a salt it's usually smaller, and in an alloy it also counts how the atoms share the space.", "Our own script averages the atoms' charges, and gives any maximum of the density on a bond between two like atoms of a non-metal or metalloid to those atoms.", "Electrons between the atoms, as in an electride, count as an atom's unless the density has a maximum there.", "The remaining notes are on the crystal's structure and ground state.", "r²SCAN puts the magnetic metals Cr, Fe and Co too low in energy beside many of their compounds, so one that has been made can seem unstable, most of all where that element is among its competing phases.", "r²SCAN can give a metal moments that are too large, or that the real one lacks, and can choose the wrong order."], "values": {"mean_charges_e": {"Zr": 1.4, "Co": -1.08, "Ge": -1.56}, "charges_of_unlike_sites_e": {"Zr1": 1.4, "Zr2": 1.36, "Zr3": 1.44, "Ge1": -1.69, "Ge2": -1.44}, "mean_basin_volumes_Å3": {"Zr": 15.8, "Co": 16.3, "Ge": 23.2}}, "structure": {"cell": {"a": 10.744, "b": 3.907, "c": 10.495}, "sites": [["Zr", "4c", 0.0506, 0.25, 0.1244], ["Zr", "4c", 0.2168, 0.25, 0.8048], ["Zr", "4c", 0.3795, 0.25, 0.0625], ["Co", "4c", 0.1341, 0.25, 0.3603], ["Ge", "4c", 0.3087, 0.25, 0.5047], ["Ge", "4c", 0.4836, 0.25, 0.8117]], "relaxed_in": "r²SCAN", "starting_structure": "a calculated one from the Alexandria database"}, "ground_state": {"method": "r²SCAN", "program": "our DFT code", "energy_above_hull_meV_per_atom": 29, "magnetic_order": "antiferromagnetic"}, "run_times": {"this_property": ["Our DFT code, r²SCAN single point with Bader charges (24 atoms, 224 k-points, spin-polarised): 4.4 min on 16 vCPUs (Intel Xeon)."]}}